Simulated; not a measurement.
{"formula": "CaIn2F8", "space_group": "C2/m", "property": "point defect", "of": {"defect": "Ca on In's site"}, "method": {"name": "DD-RSH-CAM supercell at one k-point, with the atoms held where r²SCAN left them after a search in PBEsol, and corrected for its size", "program": "VASP 6.6.1, with our DFT code for the band gap and the permittivities, and pydefect 0.10.1 for the correction"}, "notes": ["Charges from +1 to −1 were calculated, in a supercell of 88 atoms whose images lie 11.5 Å apart. There, at one mean-value k-point, away from Γ, VASP relaxed ten defect structures with PBEsol, and then, with r²SCAN, the best at each charge that the defect held. A relaxation stops, often at its first step in the second functional, once it is predicted to gain under 4 meV more in the first or 8 meV in the second, and that gain is counted. One that runs out of steps may have up to 50 meV left. The size correction (after Kumagai and Oba) uses a static permittivity of 5.0 to 10.6 by axis.", "Each charge's spin was chosen at a k-point that splits degenerate levels, and in PBEsol unless another came close there, so a higher one may be the true one. Only the nearest neighbours are listed, so longer bonds may be left out.", "In our tests on seven alkali halides, DD-RSH-CAM's gap was within 0.45 eV of the measured one in five, and 0.8 and 1.3 eV too wide in the two fluorides. So this gap may be too wide, and levels may lie nearer one edge or both than is given.", "The remaining notes are on the crystal's structure and ground state.", "The gap of a halide in r²SCAN is typically 25 to 35% too narrow, by our tests."], "caution": "Some of these results are doubtful; see the notes after them.", "structure": {"cell": {"a": 8.886, "b": 6.689, "c": 5.512, "beta": 103.21}, "sites": [["Ca", "2a", 0, 0, 0], ["In", "4i", 0.3192, 0, 0.5561], ["F", "4i", 0.1883, 0, 0.811], ["F", "4i", 0.438, 0, 0.2683], ["F", "8j", 0.1433, 0.1921, 0.3206]], "relaxed_in": "r²SCAN", "starting_structure": "a calculated one from the Alexandria database"}, "values": {"host_band_gap_eV": 11.08, "stable_charges": null, "transition_levels": [{"charges": "+1/0", "above_valence_band_eV": null, "below_conduction_band_eV": null}, {"charges": "0/-1", "above_valence_band_eV": 4.52, "below_conduction_band_eV": 6.57}]}, "ground_state": {"method": "r²SCAN", "program": "our DFT code", "energy_above_hull_meV_per_atom": 33, "magnetic_order": "none"}, "notes_on_the_results": {"notes": ["VASP then ran DD-RSH-CAM on three of the defect's structures and on the perfect cell, with the atoms held. Those are the states that were stable in r²SCAN or might become so, and the hybrid hasn't tested any other charge. The valence-band top is the perfect cell's highest level, moved by r²SCAN's step from its k-point to the true top, and the gap of 11.1 eV is DD-RSH-CAM's by our DFT code. DD-RSH-CAM's share of exact exchange falls from 100% at short range to 46% at long range, which is the inverse of the crystal's electronic permittivity, and is half way between at 0.3 Å.", "The study in r²SCAN has these doubts. At a charge of +1, but for the move of the valence-band top to HSE06's, holes are bound hardly more deeply than in the perfect crystal, if at all, and may lie on the host. So that charge isn't counted. Whether a charge more positive than 0 is stable isn't known, since that turns on an energy that this method can't give. The hybrid ran only on its structures, so a level beside a charge of +1 isn't settled here either.", "As the Fermi level rises through the gap, the defect's charge seems to go from +1 to 0, then −1. (+1/0) isn't settled, and came out 2.65 eV above the valence-band top and 8.44 eV below the conduction-band bottom. (0/−1) lies 4.52 eV above the valence-band top and 6.57 eV below the conduction-band bottom.", "Counting from the valence-band top, the study from r²SCAN's energies, in HSE06's gap of 6.9 eV, has (+1/0) at 1.03 eV; (0/−1) at 1.96 eV. That puts (+1/0) 5.87 eV and (0/−1) 4.94 eV below HSE06's conduction-band bottom. Not all of that study's levels are settled.", "At a charge of −1, it has 7 F at 2.15 to 2.35 Å, where In had 7 F at 2.02 to 2.20 Å. At a charge of 0, with one unpaired electron and 98% of the atoms' spin on two F, it has 7 F at 2.21 to 2.44 Å, where In had 7 F at 2.02 to 2.20 Å, and lies 0.4 Å off the site. At a charge of +1, with two unpaired electrons and 87% of the atoms' spin on three F, it has 7 F at 2.25 to 2.44 Å, where In had 7 F at 2.02 to 2.20 Å, and lies 0.4 Å off the site.", "At a charge of +1, DD-RSH-CAM leaves a force of 3.2 eV/Å, net of any in the perfect cell, on an atom, so that state might gain up to some tenths of an eV by relaxing."], "on_the_method": {"known_error": "This sort of defect wasn't checked systematically, but donors' levels deeper than 0.1 eV were 0.4 eV from measured ones on average, and anion vacancies' 0.2 eV."}}, "run_times": {"this_property": ["Our DFT code, r²SCAN DFPT permittivity and Born charges with their ground state (11 atoms, 60 k-points, further k-points of its own for the field's response): 11 s on 16 vCPUs (AMD EPYC).", "Our DFT code, RPA@r²SCAN dielectric matrix at one q-point with its ground state (11 atoms, 4 k-points, 665 empty bands, 150 eV screening cutoff): 16 s on 16 vCPUs (Intel Xeon).", "Our DFT code, DD-RSH-CAM single point (11 atoms, 36 k-points): 28 s on 16 vCPUs (Intel Xeon).", "Our DFT code, r²SCAN single point (11 atoms, 60 k-points): 13 s on 4 vCPUs (Intel Xeon).", "Our DFT code, HSE06 single point (11 atoms, 36 k-points): 15 s on 16 vCPUs (AMD EPYC).", "Our DFT code, r²SCAN single point with band energies (11 atoms, 147 k-points, bands at 4 k-points): 11 s on 4 vCPUs (Intel Xeon).", "Our DFT code, r²SCAN DFPT Γ-point phonons, permittivity and Born charges with their ground state (11 atoms, 60 k-points, further k-points of its own for the field's response): 20 s on 16 vCPUs (AMD EPYC).", "pydefect, finite-size charge corrections, 11 runs: 2 to 3 s each on 4 vCPUs, summing to 26 s.", "Its runs, timed or not, include those on the perfect crystal, and the semilocal search for the defect's structures."]}}